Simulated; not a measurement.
{"formula": "AgMgBr3", "space_group": "P-31m", "property": "Bader charges", "method": {"name": "r²SCAN+rVV10, with Bader's analysis of the density", "program": "our DFT code", "known_error": "In our tests on over 100 crystals, our DFT code's and VASP's mean charges of an element differed by 0.01 e in the median, and by about 0.3 e at most, in perchlorates, where our DFT code's match a calculation with all the electrons."}, "notes": ["A Bader charge is not an oxidation state: in a salt it's usually smaller, and in an alloy it also counts how the atoms share the space.", "Our own script averages the atoms' charges, and gives any maximum of the density on a bond between two like atoms of a non-metal or metalloid to those atoms.", "The remaining notes are on the crystal's structure and ground state.", "r²SCAN+rVV10 puts Cu's and Ag's filled d levels too high, so such a compound's gap is typically 1 to 2 eV too narrow, and can close."], "caution": "The crystal's structure or ground state is in some doubt; see the notes after the results.", "structure": {"cell": {"a": 6.96, "c": 6.282}, "sites": [["Ag", "2e", 0, 0, 0.2399], ["Mg", "2c", "1/3", "2/3", 0], ["Br", "6k", 0.3727, 0, 0.2449]], "relaxed_in": "r²SCAN+rVV10", "starting_structure": "a calculated one from the Alexandria database"}, "values": {"mean_charges_e": {"Ag": 0.45, "Mg": 1.71, "Br": -0.72}, "mean_basin_volumes_Å3": {"Ag": 21.9, "Mg": 6.0, "Br": 34.6}}, "ground_state": {"method": "r²SCAN+rVV10", "program": "our DFT code", "energy_above_hull_meV_per_atom": 41, "magnetic_order": "none"}, "notes_on_the_results": {"notes": ["The remaining notes are on the crystal's structure and ground state.", "The crystal's strongest bonds, judged by their lengths, formed layers before its relaxation, and now form a three-dimensional network."]}, "run_times": {"this_property": ["Our DFT code, r²SCAN+rVV10 single point with Bader charges (10 atoms, 150 k-points): 39 s on 4 vCPUs (Intel Xeon)."]}}